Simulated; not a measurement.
{"formula": "NaClO4·H2O", "space_group": "C2/c", "property": "electric field gradients and quadrupole couplings", "method": {"name": "r²SCAN", "program": "dft", "known_error": "In our tests on 74 crystals, 83 quadrupole couplings of various elements lay typically 10% from the measured ones, and within 25% four times in five, though small ones can be far off."}, "notes": ["The gradients are for atoms at rest. Vzz is the tensor's principal value of largest size. A coupling is the size of eQVzz/h, for the isotope's tabulated quadrupole moment Q (Stone, IAEA, INDC(NDS)-0833, 2021). A site's number counts its element's sites in the structure's order.", "Our tests had no ²H. Where water or a CH₃, NH₃ or NH₄ group turns, a measured coupling is an average, and can be far smaller.", "The remaining notes are on the crystal's structure and ground state.", "The gap in r²SCAN is typically 20 to 30% too narrow, by our tests."], "caution": "Some of these results are doubtful; see the notes after them.", "values": {"sites": {"Na1": {"Vzz_1e21_V_per_m2": -0.7, "asymmetry": 0.4, "isotope": "23Na", "quadrupole_coupling_size_MHz": 1.75, "highest_NQR_line_MHz": 0.897}, "Na2": {"Vzz_1e21_V_per_m2": -0.56, "asymmetry": 0.16, "isotope": "23Na", "quadrupole_coupling_size_MHz": 1.42, "highest_NQR_line_MHz": 0.711}, "H1": {"Vzz_1e21_V_per_m2": 4.14, "asymmetry": 0.1, "isotope": "2H", "quadrupole_coupling_size_MHz": 0.286, "highest_NQR_line_MHz": 0.222}, "H2": {"Vzz_1e21_V_per_m2": 3.87, "asymmetry": 0.12, "isotope": "2H", "quadrupole_coupling_size_MHz": 0.267, "highest_NQR_line_MHz": 0.208}, "Cl": {"Vzz_1e21_V_per_m2": 0.67, "asymmetry": 0.25, "Vzz_axis": "towards a neighbouring O", "isotope": "35Cl", "quadrupole_coupling_size_MHz": 1.31, "highest_NQR_line_MHz": 0.664}, "O1": {"Vzz_1e21_V_per_m2": 19.8, "asymmetry": 0.02, "isotope": "17O", "quadrupole_coupling_size_MHz": 12.3, "highest_NQR_line_MHz": 3.68}, "O2": {"Vzz_1e21_V_per_m2": 19.7, "asymmetry": 0.02, "isotope": "17O", "quadrupole_coupling_size_MHz": 12.2, "highest_NQR_line_MHz": 3.65}, "O3": {"Vzz_1e21_V_per_m2": -14.6, "asymmetry": 0.81, "isotope": "17O", "quadrupole_coupling_size_MHz": 9.01, "highest_NQR_line_MHz": 2.46}, "O4": {"Vzz_1e21_V_per_m2": 19.9, "asymmetry": 0.04, "isotope": "17O", "quadrupole_coupling_size_MHz": 12.3, "highest_NQR_line_MHz": 3.7}, "O5": {"Vzz_1e21_V_per_m2": 19.6, "asymmetry": 0.03, "isotope": "17O", "quadrupole_coupling_size_MHz": 12.2, "highest_NQR_line_MHz": 3.65}}}, "structure": {"cell": {"a": 15.365, "b": 5.502, "c": 10.93, "beta": 109.79}, "sites": [["Na", "4c", 0.25, 0.25, 0], ["Na", "4e", 0, 0.5392, 0.25], ["H", "8f", 0.1072, 0.426, 0.5187], ["H", "8f", 0.1467, 0.3082, 0.422], ["Cl", "8f", 0.1274, 0.0262, 0.1962], ["O", "8f", 0.068, 0.1814, 0.6459], ["O", "8f", 0.0758, 0.2485, 0.1554], ["O", "8f", 0.1274, 0.4638, 0.4461], ["O", "8f", 0.1611, 0.0158, 0.3377], ["O", "8f", 0.2044, 0.0183, 0.1493]], "relaxed_in": "r²SCAN", "starting_structure": "a measured one from the Crystallography Open Database"}, "ground_state": {"method": "r²SCAN", "program": "dft", "energy_above_hull_meV_per_atom": 46, "magnetic_order": "none"}, "notes_on_the_results": {"notes": ["By Löwdin's projections, Cl's p orbital along the axis of Vzz holds 1.00 electrons, and the two across it 1.00 each on average. These counts move charge from anions to cations, so they compare only between sites with like neighbours, and to about 0.03 electron. In our tests an imbalance of under 0.2 electron followed the gradient poorly.", "Where the asymmetry is near 1, Vzz's sign and axis say little."]}, "run_times": {"this_property": ["r²SCAN single point with electric field gradients (36 atoms, 120 k-points): 16 s on 16 vCPUs (AMD EPYC).", "r²SCAN single point (36 atoms, 120 k-points): 17 s on 16 vCPUs (AMD EPYC).", "Together these used 8.8 vCPU-minutes."]}}